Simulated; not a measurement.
{"material": "amorphous SiO₂/largely crystalline HfO₂ with an oxide layer of 50% Ra and 50% Zr", "family": "dipole layers between amorphous silica and largely crystalline hafnia", "design": {"dopant": "Zr", "codopant": "Ra", "share": 50}, "added_cations_1e14_per_cm2": {"Ra": 3.63, "Zr": 3.63}, "method": "Learned potentials made this structure. NEP89 quenched the two films, and PET-MAD relaxed them, and then, with every mass set to 25 u, melted the middle of the stack at 5000 K, held it at 3200 K for 4.5 ps, cooled it to 1400 K in 9 ps and then to 100 K, and relaxed it. r²SCAN at 500 eV (PAW, Γ point, dipole correction) then relaxed it for up to 12 steps, towards 0.12 eV/Å. Atoms tagged 0 stayed where the potentials put them, and those tagged 2 moved as one body. The undoped stacks' and crystalline oxides' values were calculated beforehand in the DFT code, with the same PAW files. A threshold shift is the vacuum step of a blank, which is the same stack with a layer of HfO₂, less this stack's.", "check_against_measurements": "This method missed its check: for six elements, differences between mean shifts were 0.32 V off, where 0.25 was allowed and predicting no change gives 0.44. That supports a large change's direction, and not its size. The other quantities are unchecked. No measured shift was compared for Ra. No measured shift was compared for Zr.", "limits": "There is no silicon channel, gate metal or fixed charge, and the layer was put at the interface by hand. The potentials have no explicit long-range electrostatics. PET-MAD's energies favour large dipoles more than r²SCAN's do, so it probably exaggerates differences between layers. The slab's free faces can set its gap. The melt's height is fixed by an assumed volume for each oxide, which the added thickness mostly repeats.", "note": "This is one small glass. Its step scatters from glass to glass by 0.6 to 1.2 V, depending on the layer, so only the mean of many is a prediction. A state's shares are as the DFT code divides it among the atoms, and another division would give other shares.", "zero_of_the_shifts": "The blank only adds HfO₂ to HfO₂, which should shift nothing, yet its vacuum step lies 0.26 ± 0.05 V from that of the stack with no layer, for an unknown cause. So the zero of these shifts is unsure by about that much, and those from the blank were mostly more negative than the measured ones.", "threshold_shift_of_all_cells_V": {"mean": -0.737, "standard_error": 0.071, "cells": 128, "mean_from_the_stack_with_no_layer": -0.472}, "r2SCAN": {"vacuum_step_hafnia_less_silica_eV": -0.524, "slab_gap_eV": 3.67, "highest_filled_state_shares": {"Si": 0.0, "O": 0.93, "Hf": 0.03, "Ra": 0.03, "Zr": 0.01}, "lowest_empty_state_shares": {"Si": 0.0, "O": 0.45, "Hf": 0.53, "Ra": 0.01, "Zr": 0.01}, "threshold_shift_V": -0.636, "largest_force_left_eV_per_angstrom": 0.096, "dopants": {"Ra": {"effective_coordination_number": 6.78, "oxygen_bond_angstrom": 2.847, "share_of_its_oxygens_on_Si": 0.38, "share_of_its_oxygens_on_Hf": 0.62}, "Zr": {"effective_coordination_number": 5.02, "oxygen_bond_angstrom": 2.061, "share_of_its_oxygens_on_Si": 0.32, "share_of_its_oxygens_on_Hf": 0.68}}, "Si_O_Si_bridges": 44, "oxygens_on_one_Si": 8, "O_O_bonds": 0}, "structure_from_the_learned_potentials": {"cell_angstrom": [10.5, 10.5, 30.0], "elements": "Si Si O O Si O Si O Si Si O O O O O O Si O O Si O O Si O O O O O Si O O O O Si O O Si Si O O Si O Si Si O O Si Si O O O O O O Si O O O O O O O Si O O Si O Si Si O O Si O O O O O O Hf O Hf O O O Hf O O O O O O O Hf O O Hf O O O Hf O Hf Hf Hf Hf O Hf O Hf Hf O Hf O O O O O Hf O O Hf Hf O O Hf Hf O O O O O O O O O Hf Hf O O O Hf O Hf Hf O O O O O O O Ra Zr Zr Ra O O O Ra Zr Zr O O Ra", "tags": "01010000111000011101111001001111111001100001110001010110001110011110111022211112211121111122122211112122122121122121211221212111121112221121111211111111111111111111", "positions_angstrom": [[4.026, 0.804, 6.196], [9.365, 5.068, 10.81], [7.85, 9.579, 5.35], [7.608, 3.03, 10.507], [6.425, 9.243, 6.108], [7.815, 1.216, 8.564], [9.622, 6.257, 6.025], [5.628, 2.714, 8.843], [6.547, 8.33, 11.497], [2.917, 2.352, 10.657], [2.318, 5.388, 11.999], [0.784, 2.546, 5.505], [5.471, 4.987, 5.556], [0.204, 5.222, 5.325], [9.85, 6.064, 7.644], [6.555, 7.754, 9.952], [6.833, 1.967, 9.583], [1.89, 9.93, 9.667], [6.724, 6.075, 7.617], [6.775, 6.26, 9.277], [10.209, 4.348, 9.637], [3.689, 3.707, 10.265], [2.388, 4.093, 13.075], [9.876, 7.841, 5.678], [8.093, 5.905, 5.516], [5.278, 9.348, 11.718], [2.8, 4.302, 5.444], [1.184, 4.244, 7.518], [6.182, 6.572, 13.911], [6.398, 0.844, 10.668], [1.516, 6.154, 9.422], [2.0, 1.974, 9.382], [6.656, 10.442, 15.282], [4.754, 4.067, 9.118], [5.567, 5.299, 9.751], [3.598, 0.368, 7.729], [8.024, 10.09, 8.473], [1.44, 6.367, 11.043], [7.858, 9.158, 12.233], [4.524, 2.376, 6.04], [1.084, 0.961, 5.808], [5.212, 10.276, 5.724], [9.383, 9.387, 5.92], [8.986, 10.048, 11.391], [10.351, 6.213, 11.466], [3.884, 1.048, 10.73], [1.238, 4.073, 5.906], [2.177, 0.593, 8.518], [4.113, 4.438, 7.697], [4.994, 1.268, 13.001], [6.049, 7.687, 5.709], [6.462, 6.982, 12.366], [2.629, 0.649, 5.327], [8.486, 9.626, 9.919], [8.314, 2.604, 11.914], [6.734, 9.429, 7.71], [9.28, 9.691, 7.525], [1.032, 0.646, 7.396], [9.203, 3.998, 12.052], [2.238, 2.666, 12.12], [1.95, 7.873, 11.351], [10.432, 10.447, 5.227], [4.257, 4.004, 6.139], [9.025, 1.144, 11.716], [8.108, 5.757, 10.07], [1.578, 9.473, 11.205], [10.487, 9.519, 11.549], [0.467, 5.274, 8.538], [5.128, 0.477, 11.593], [7.4, 7.297, 14.822], [2.332, 10.19, 12.459], [6.55, 6.152, 6.023], [5.401, 9.773, 23.961], [7.866, 8.354, 22.619], [2.851, 9.897, 24.075], [3.847, 3.841, 13.76], [8.683, 1.572, 18.656], [0.036, 1.112, 22.05], [7.293, 3.019, 17.998], [10.374, 9.924, 24.118], [9.702, 1.35, 23.765], [7.572, 8.15, 19.198], [0.087, 8.262, 22.025], [8.617, 6.419, 20.962], [9.47, 4.687, 23.632], [2.213, 6.28, 16.444], [6.225, 1.158, 18.059], [0.752, 8.361, 18.722], [7.202, 5.062, 17.4], [0.206, 4.709, 22.079], [2.962, 6.554, 24.002], [7.891, 4.502, 22.448], [4.805, 1.257, 19.789], [0.466, 3.013, 23.911], [8.335, 6.38, 24.093], [6.622, 9.958, 22.392], [7.442, 2.55, 13.237], [7.015, 2.916, 15.972], [5.298, 4.995, 21.966], [4.383, 4.517, 20.187], [5.43, 1.298, 22.156], [5.226, 8.422, 19.709], [4.106, 8.236, 23.513], [1.796, 3.009, 22.386], [9.761, 7.982, 20.052], [2.618, 8.263, 22.099], [1.507, 9.96, 22.468], [5.695, 3.341, 19.221], [4.158, 1.05, 23.766], [2.352, 9.701, 18.73], [3.239, 5.228, 18.803], [9.528, 8.029, 23.67], [0.275, 6.44, 23.974], [5.419, 8.182, 21.801], [2.696, 4.801, 22.158], [0.689, 2.92, 20.369], [5.683, 1.74, 24.773], [10.237, 4.727, 20.013], [1.439, 1.234, 15.167], [8.553, 2.96, 24.474], [6.832, 6.328, 22.575], [1.629, 6.493, 18.293], [7.941, 0.87, 23.044], [6.406, 10.277, 20.314], [4.225, 4.937, 23.667], [7.673, 10.174, 18.582], [1.88, 9.276, 16.646], [3.557, 2.719, 20.443], [5.645, 6.343, 19.691], [3.382, 3.014, 23.836], [1.336, 10.25, 20.405], [3.406, 7.9, 18.762], [1.002, 6.407, 20.401], [5.454, 6.766, 23.949], [2.636, 1.145, 22.244], [1.589, 6.464, 22.404], [10.396, 1.127, 19.849], [9.167, 9.95, 20.015], [5.914, 4.293, 24.453], [8.405, 4.092, 19.474], [5.04, 0.183, 16.459], [3.814, 9.934, 15.001], [0.399, 10.384, 16.243], [6.743, 2.807, 23.534], [9.587, 6.481, 18.604], [0.817, 0.81, 18.066], [9.99, 9.537, 14.603], [3.662, 0.796, 18.042], [1.213, 4.262, 14.13], [3.926, 9.968, 20.152], [5.705, 9.147, 17.763], [2.347, 3.114, 17.053], [5.79, 2.991, 14.334], [3.064, 0.915, 13.992], [2.22, 7.71, 14.306], [0.7, 4.641, 18.266], [4.74, 7.061, 14.366], [6.421, 4.983, 14.159], [9.135, 4.715, 15.018], [8.114, 9.187, 15.094], [7.642, 6.041, 19.08], [4.409, 1.919, 15.503], [8.851, 9.687, 16.935], [4.873, 6.459, 16.837]]}, "structure_after_r2SCAN": {"cell_angstrom": [10.5, 10.5, 30.0], "elements": "Si Si O O Si O Si O Si Si O O O O O O Si O O Si O O Si O O O O O Si O O O O Si O O Si Si O O Si O Si Si O O Si Si O O O O O O Si O O O O O O O Si O O Si O Si Si O O Si O O O O O O Hf O Hf O O O Hf O O O O O O O Hf O O Hf O O O Hf O Hf Hf Hf Hf O Hf O Hf Hf O Hf O O O O O Hf O O Hf Hf O O Hf Hf O O O O O O O O O Hf Hf O O O Hf O Hf Hf O O O O O O O Ra Zr Zr Ra O O O Ra Zr Zr O O Ra", "tags": "01010000111000011101111001001111111001100001110001010110001110011110111022211112211121111122122211112122122121122121211221212111121112221121111211111111111111111111", "positions_angstrom": [[4.026, 0.804, 6.196], [9.332, 5.04, 10.803], [7.85, 9.579, 5.35], [7.612, 3.002, 10.476], [6.425, 9.243, 6.108], [7.815, 1.216, 8.564], [9.622, 6.257, 6.025], [5.628, 2.714, 8.843], [6.415, 8.285, 11.454], [2.838, 2.362, 10.601], [2.208, 5.373, 12.014], [0.784, 2.546, 5.505], [5.471, 4.987, 5.556], [0.204, 5.222, 5.325], [9.85, 6.064, 7.644], [6.506, 7.734, 9.91], [6.814, 1.945, 9.58], [1.829, 9.918, 9.618], [6.724, 6.075, 7.617], [6.75, 6.239, 9.273], [10.2, 4.343, 9.627], [3.657, 3.702, 10.257], [2.145, 4.028, 13.026], [9.876, 7.841, 5.678], [8.093, 5.905, 5.516], [5.159, 9.324, 11.607], [2.8, 4.302, 5.444], [1.184, 4.244, 7.518], [5.977, 6.487, 13.851], [6.322, 0.838, 10.65], [1.521, 6.143, 9.41], [1.955, 2.0, 9.307], [6.255, 10.28, 15.125], [4.74, 4.051, 9.123], [5.544, 5.284, 9.748], [3.598, 0.368, 7.729], [8.024, 10.09, 8.473], [1.383, 6.365, 11.027], [7.715, 9.116, 12.212], [4.524, 2.376, 6.04], [1.084, 0.961, 5.808], [5.212, 10.276, 5.724], [9.383, 9.387, 5.92], [8.892, 10.006, 11.416], [10.289, 6.233, 11.41], [3.8, 1.052, 10.649], [1.238, 4.073, 5.906], [2.177, 0.593, 8.518], [4.113, 4.438, 7.697], [4.847, 1.217, 12.936], [6.049, 7.687, 5.709], [6.271, 6.934, 12.306], [2.629, 0.649, 5.327], [8.404, 9.615, 9.928], [8.268, 2.586, 11.908], [6.734, 9.429, 7.71], [9.28, 9.691, 7.525], [1.032, 0.646, 7.396], [9.164, 3.976, 12.041], [2.029, 2.656, 11.985], [1.898, 7.872, 11.308], [10.432, 10.447, 5.227], [4.257, 4.004, 6.139], [8.964, 1.103, 11.742], [8.077, 5.729, 10.06], [1.477, 9.459, 11.145], [10.386, 9.437, 11.481], [0.467, 5.274, 8.538], [5.02, 0.452, 11.531], [7.27, 7.125, 14.71], [2.185, 10.25, 12.352], [6.55, 6.152, 6.023], [4.837, 9.563, 23.75], [7.302, 8.144, 22.407], [2.287, 9.687, 23.863], [3.553, 3.612, 13.736], [8.217, 1.389, 18.506], [-0.52, 0.922, 21.842], [6.832, 2.821, 17.853], [9.81, 9.715, 23.906], [9.138, 1.14, 23.553], [7.158, 7.957, 18.987], [-0.472, 8.046, 21.823], [8.092, 6.212, 20.756], [8.905, 4.478, 23.42], [1.606, 6.137, 16.237], [5.781, 0.978, 17.899], [0.243, 8.178, 18.505], [6.673, 4.854, 17.227], [-0.356, 4.503, 21.877], [2.398, 6.344, 23.791], [7.326, 4.292, 22.236], [4.303, 1.055, 19.583], [-0.098, 2.803, 23.7], [7.771, 6.17, 23.881], [6.058, 9.748, 22.18], [7.312, 2.535, 13.162], [6.851, 2.689, 15.838], [4.744, 4.78, 21.756], [3.856, 4.311, 19.971], [4.866, 1.088, 21.944], [4.682, 8.226, 19.468], [3.541, 8.027, 23.302], [1.231, 2.799, 22.174], [9.244, 7.791, 19.832], [2.054, 8.054, 21.887], [0.943, 9.75, 22.257], [5.148, 3.154, 18.982], [3.593, 0.84, 23.554], [1.845, 9.52, 18.524], [2.661, 5.042, 18.649], [8.964, 7.819, 23.458], [-0.289, 6.23, 23.762], [4.849, 7.967, 21.584], [2.132, 4.592, 21.946], [0.185, 2.726, 20.176], [5.119, 1.531, 24.562], [9.726, 4.516, 19.794], [1.119, 1.156, 15.002], [7.989, 2.75, 24.262], [6.267, 6.119, 22.364], [1.068, 6.297, 18.07], [7.377, 0.66, 22.832], [5.893, 10.059, 20.111], [3.661, 4.728, 23.456], [7.211, 9.969, 18.387], [1.414, 9.156, 16.436], [3.05, 2.514, 20.235], [5.131, 6.149, 19.456], [2.818, 2.804, 23.625], [0.809, 10.03, 20.206], [2.906, 7.727, 18.511], [0.445, 6.201, 20.193], [4.89, 6.556, 23.738], [2.071, 0.936, 22.033], [1.025, 6.254, 22.193], [9.901, 0.93, 19.65], [8.671, 9.764, 19.836], [5.35, 4.083, 24.242], [7.883, 3.908, 19.299], [4.635, 0.014, 16.305], [3.406, 9.939, 14.833], [0.0, 10.325, 16.027], [6.179, 2.597, 23.322], [9.087, 6.279, 18.373], [0.362, 0.665, 17.884], [9.602, 9.541, 14.38], [3.205, 0.594, 17.846], [0.94, 4.14, 14.035], [3.403, 9.774, 19.954], [5.276, 8.96, 17.596], [1.932, 2.953, 16.918], [5.618, 2.861, 14.252], [2.798, 1.03, 13.885], [2.003, 7.74, 14.174], [0.127, 4.417, 18.009], [4.581, 7.08, 14.318], [6.106, 4.882, 14.093], [8.9, 4.698, 15.124], [7.758, 9.09, 14.902], [7.138, 5.865, 18.871], [4.182, 1.842, 15.451], [8.46, 9.579, 16.751], [4.313, 6.051, 16.647]]}, "run_times": ["melt and quench of 2 cells with the learned potential PET-MAD, 64 runs (164 atoms): 1,951 to 5,797 s each on 4 vCPUs (AMD EPYC, Intel Xeon).", "r²SCAN relaxation, 128 runs (164 atoms): 260 to 1,866 s each on 16 vCPUs (AMD EPYC, Intel Xeon).", "HSE06 single point, 4 runs (164 atoms): 632 to 1,075 s each on 16 vCPUs (AMD EPYC, Intel Xeon)."]}